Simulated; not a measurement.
{"formula": "Ba2CePaO6", "space_group": "Fm-3m", "property": "effective masses", "method": {"name": "r²SCAN without spin–orbit coupling or phonons, as the bare bands' conductivity masses, averaged over each edge's carriers at 300 K", "program": "The DFT code and BoltzTraP2 26.3.1"}, "notes": ["The distance to the next band is the least at one k-point, among the states within 0.1 eV of the edge.", "A density-of-states mass is that of one band with both spins which would hold as many carriers.", "The moments are held in their order, which a real crystal may have lost at 300 K. Another order, even of nearly the same energy, can halve or double a heavy mass.", "Values are capped at 50 mₑ. A heavier mass is only rough, and the interpolation's noise can make it far too light.", "In reality an actinide's 5f bands are much changed by spin–orbit coupling and by correlation, which are left out, so the figures for any edge that is made of them are only a rough guide.", "The remaining notes are on the crystal's structure and ground state.", "Few compounds of Pa have been made, so a missing competing phase is likelier than usual.", "r²SCAN leaves the 4f electron of trivalent Ce at the Fermi level, which can make an insulator a metal. A partly filled 4f shell has several states in r²SCAN, and a calculation can end in one that is up to 0.1 eV per atom above the lowest.", "Beside the open 4f shell of trivalent Ce, Eu or Yb, the gap in r²SCAN usually opens at the 4f levels, and was 4 to 8 times too narrow in our tests on five oxides.", "r²SCAN can choose the wrong magnetic order, or give one to a crystal that really has none."], "caution": "Some of these results are doubtful; see the notes after them.", "structure": {"cell": {"a": 8.985}, "sites": [["Ba", "8c", 0.25, 0.25, 0.25], ["Ce", "4a", 0, 0, 0], ["Pa", "4b", 0.5, 0.5, 0.5], ["O", "24e", 0.2588, 0, 0]], "relaxed_in": "r²SCAN", "starting_structure": "a calculated one from the Materials Project"}, "values": {"electron_mass_mₑ": "over 50", "electron_density_of_states_mass_mₑ": 24, "effective_density_of_conduction_states_at_300_K_per_cm3": 3e+21, "conduction_bottom_at": "L", "distance_to_the_next_conduction_band_of_its_spin_eV": 0.26, "distance_to_the_conduction_bottom_of_the_other_spin_eV": 0.06, "hole_mass_mₑ": "over 50", "hole_density_of_states_mass_mₑ": 31, "effective_density_of_valence_states_at_300_K_per_cm3": 4.3e+21, "valence_top_at": "W", "distance_to_the_next_valence_band_of_its_spin_eV": "over 3", "distance_to_the_valence_top_of_the_other_spin_eV": "over 3"}, "ground_state": {"method": "r²SCAN", "program": "dft", "energy_above_hull_meV_per_atom": 70, "magnetic_order": "ferromagnetic", "kind_of_order_is_decided_in_this_method": false}, "notes_on_the_results": {"notes": ["Electrons, whose edge lies at L: 90 mₑ in all directions. Their density-of-states mass, that of one band with both spins which would hold as many carriers as all their valleys do, is 24.0 mₑ. At the edge's own wavevector, the next band of its spin lies 0.52 eV higher. Among the states within 0.1 eV of the edge, that vertical distance falls to about 0.26 eV. The other spin's edge lies about 0.06 eV higher.", "Holes, whose edge lies at W: 140 mₑ in all directions. Their density-of-states mass, that of one band with both spins which would hold as many carriers as all their valleys do, is 30.6 mₑ. At the edge's own wavevector, the next band of its spin lies 3.83 eV lower. Among the states within 0.1 eV of the edge, that vertical distance falls to about 3.68 eV. The other spin's edge lies about 3.65 eV lower.", "HSE06 puts the conduction bottom at Γ, so the electrons' masses may differ from these.", "HSE06 puts the valence top at Γ, so the holes' masses may differ from these.", "The gap of these bands, 0.14 eV, is well under HSE06's, 2.34, so their edges may be other states than the real ones, or have other shapes.", "The conduction band may be cerium's 4f, which r²SCAN misplaces.", "The remaining notes are on the crystal's structure and ground state.", "The crystal lies 70 meV per atom above another structure of this formula, one built by analogy with a form of Ba₂LaTaO₆, in space group P2_1/c.", "The magnetic order is undecided, since the lowest states are too close to rank with confidence."], "on_the_method": {"known_error": "We have no test on magnets or on bands as narrow as its electrons' and holes', whose masses depend strongly on the functional, and whose real carriers often hop as small polarons."}}, "run_times": {"this_property": ["r²SCAN single point with band energies, 2 runs (10 atoms, 6×6×6 k-mesh, spin-polarised): 10 s (bands at 20 k-points) and 14 s (bands at 43 k-points) on 4 vCPUs (AMD EPYC).", "r²SCAN single point with band energies, 2 runs (10 atoms, 6×6×6 k-mesh, bands at 320 k-points, spin-polarised): 17 to 19 s each on 16 vCPUs (AMD EPYC).", "BoltzTraP2, band interpolation and Boltzmann transport (10 atoms, 7 bands, 27 irreducible k-points): 4 s on 4 vCPUs (AMD EPYC).", "Together these used 11 vCPU-minutes."]}}